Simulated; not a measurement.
{"formula": "Sr3MnNb2O9", "space_group": "P-3m1", "property": "relaxed structure and formation energy", "method": {"name": "r²SCAN+U (U = 1.7 eV on Mn)", "program": "dft", "known_error": "On oxides and halides with a U in our tests, it missed measured formation enthalpies by 0.03 eV per atom and volumes by 1% on average. Its competing phases and elements may have used one too. Put on one zero, their energies agreed within 0.13 meV per atom in nine of ten, but about one magnetic run in fifty ended in another state."}, "notes": ["A learned potential took the relaxation's first steps, and DFT finished it. No distortion of lower symmetry was looked for, except any that an order of spins or orbitals brings, so the crystal may be unstable against one.", "The hull is built from a list of measured and predicted phases of these elements, in the same method. Most of those were relaxed by a learned potential and then loosely by DFT, which in a few left the potential's cell as it was.", "The energies of the metals with a U, and of O₂, F₂ and Cl₂, each have a shift that is fitted to measured formation enthalpies.", "A label such as Sr1 counts that element's sites, in the structure's order.", "The formation energy is relative to fcc Sr (ferromagnetic in r²SCAN, unlike the real metal; the moments lower that metal by about 8 meV per Sr atom), Mn's fitted energy, bcc Nb and O₂'s fitted energy.", "Its gap is called direct or indirect in the zone of the magnetic cell, which is twice as large as the crystal's primitive cell and folds its bands.", "In our tests on oxides of divalent Mn or Ni, the gap in r²SCAN with a U was mostly too narrow, by up to 1.8 eV.", "r²SCAN+U can choose the wrong magnetic order, or give one to a crystal that really has none."], "structure": {"cell": {"a": 5.717, "c": 7.043}, "sites": [["Sr", "1a", 0, 0, 0], ["Sr", "2d", "1/3", "2/3", 0.3314], ["Mn", "1b", 0, 0, 0.5], ["Nb", "2d", "1/3", "2/3", 0.8235], ["O", "3e", 0.5, 0, 0], ["O", "6i", 0.1712, 0.8288, 0.6776]], "relaxed_in": "r²SCAN+U (U = 1.7 eV on Mn)", "before_relaxation": {"source": "a calculated one from the Open Quantum Materials Database", "space_group": "P-3m1", "cell": {"a": 5.751, "c": 7.075}, "sites": [["Sr", "1a", 0, 0, 0], ["Sr", "2d", "1/3", "2/3", 0.3343], ["Mn", "1b", 0, 0, 0.5], ["Nb", "2d", "1/3", "2/3", 0.8235], ["O", "3e", 0.5, 0, 0], ["O", "6i", 0.1701, 0.8299, 0.6761]]}}, "values": {"formation_energy_eV_per_atom": -3.13, "energy_above_hull_meV_per_atom": 7, "band_gap_eV": 1.45, "gap_is_direct": false, "least_direct_gap_eV": 1.58, "density_g_per_cm3": 5.4, "volume_Å3_per_atom": 13.29, "magnetic_order": "antiferromagnetic", "kind_of_order_is_decided_in_this_method": true, "net_moment_μB_per_formula_unit": 0.0, "dimensions_of_bonding": 3, "is_polar": false, "nearest_neighbours_Å": {"Nb–O": 1.91, "Mn–O": 2.11, "Sr–O": 2.83}, "neighbours": {"Sr1": "12 O (6 at 2.83 and 6 at 2.86 Å) [SrO₁₂ cuboctahedron]", "Sr2": "12 O (9 at 2.86 and 3 at 2.92 Å) [SrO₁₂ cuboctahedron]", "Mn": "6 O at 2.11 Å [MnO₆ octahedron]", "Nb": "6 O (3 at 1.91 and 3 at 2.07 Å) [NbO₆ octahedron, angles 88 to 94°]", "O1": "2 Nb at 2.07 Å (180° apart) and 4 Sr at 2.86 Å", "O2": "1 Nb at 1.91 Å, 1 Mn at 2.11 Å (Nb–O–Mn 176°) and 4 Sr (1 at 2.83, 2 at 2.86 and 1 at 2.92 Å)"}, "shortest_distances_of_other_pairs_Å": {"Sr–Nb": 3.47, "Sr–Mn": 3.51}, "lowest_mixture_of_other_formulas": [{"formula": "Sr5Nb4O15", "space_group": "P-3c1", "share_of_atoms": 0.533, "formation_energy_eV_per_atom": -3.308, "structure_is_from": "the Materials Project"}, {"formula": "Sr4Nb2O9", "space_group": "P6_3/m", "share_of_atoms": 0.333, "formation_energy_eV_per_atom": -3.271, "structure_is_from": "the Materials Project"}, {"formula": "MnO", "space_group": "Fm-3m", "share_of_atoms": 0.133, "formation_energy_eV_per_atom": -1.97, "structure_is_from": "the Materials Project"}], "energy_above_that_mixture_meV_per_atom": -13}, "notes_on_the_results": {"notes": ["Through its 12 O, Sr1 shares faces with 6 Sr, 2 Mn and 6 Nb, and corners with 12 Sr. Through its 12 O, Sr2 shares faces with 6 Sr, 3 Mn and 5 Nb, and corners with 12 Sr. Through its 6 O, Mn shares faces with 8 Sr, and corners with 6 Nb. Through its 6 O, Nb shares faces with 8 Sr, and corners with 3 Mn and 3 Nb (Nb–O–Nb 180°).", "The crystal lies 7 meV per atom above another structure of this formula, one from our own calculations in space group P321. That structure has a formation energy of −3.137 eV per atom and 13.2 Å³ per atom, and is listed with 15 atoms in its primitive cell. On its own mesh of k-points, that structure's gap is 1.6 eV in r²SCAN+U (a full calculation may find another magnetic order, and a gap that differs by about 1 eV).", "Occupations of the d shells' natural orbitals, out of 1 for each spin, with U = 1.7 eV on Mn: Mn, majority 0.99 × 3, 0.98 × 2 and minority 0.10 × 2, 0.04 × 3."]}, "run_times": {"relaxation_and_ground_state": ["The learned potential PET-OMat, first guess at the structure, which DFT may not use (15 atoms): 10 s on 4 vCPUs (AMD EPYC).", "r²SCAN+U single point, 3 runs (spin-polarised): from 11 s (15 atoms, 4×4×4 k-mesh) to 18 s (30 atoms, 32 k-points, light settings) on 4 vCPUs (AMD EPYC), summing to 40 s.", "r²SCAN+U single point, 5 runs (spin-polarised): from 6 s (15 atoms, 288 k-points) to 31 s (30 atoms, 144 k-points) on 16 vCPUs (AMD EPYC), summing to 69 s.", "r²SCAN+U relaxation (15 atoms, 4×4×4 k-mesh, spin-polarised, 5 steps): 9 s on 16 vCPUs (AMD EPYC).", "r²SCAN+U single point with band energies, 2 runs (30 atoms, 144 k-points, spin-polarised): 35 s (bands at 27 k-points) and 57 s (bands at 72 k-points) on 16 vCPUs (AMD EPYC).", "Together these used 49 vCPU-minutes."]}}